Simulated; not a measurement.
{"formula": "CsReO2Cl4", "space_group": "P2_1/c", "property": "orbital make-up of the electronic states", "method": {"name": "r²SCAN, with Löwdin's projections of the states", "program": "our DFT code", "known_error": "In our tests on 61 crystals, our DFT code and VASP agreed within 0.05 eV on a centre and 1 point on a share nine times in ten, but another choice of orbitals often changes a share by 10 to 60% of itself, and typically moves a centre by 0.1 eV, or by 0.3 for an early metal's d and 0.7 for a metal's p."}, "notes": ["Our DFT code projects the states on free atoms' orbitals, made orthogonal by Löwdin's method, and our own script averages over energy, so counts and shares are approximate.", "A shell's centre is the mean energy of the middle 80% of its filled states, over all its element's atoms, and its marks are the means around their 10% and 90% points. Its count includes its share of the bonds, so a formally empty shell has one too.", "What a shell has below the lowest energy that is counted, as in the 2s bands of N, O and F, is left out, so its count can be short.", "Energies are from the valence-band top, and states are counted down to −12 eV, or −17 for Cs 5p. A shell may have gaps between its marks, so its centre is a mean and needn't be a level. Weight in a distant band can pull a mark far out, and the centre too.", "The shares of the highest filled and the lowest empty state are means over any states that are degenerate with them. Those within 0.3 eV can differ, since a flatter band nearby can outweigh that state.", "The rest of the states lies in shells that aren't named, such as most elements' outer s, or in no orbital, as between the atoms. Most metals' empty p shells aren't projected on, so their neighbours' counts and shares take in part of that weight.", "The empty d shell of Cs isn't projected on, so the other atoms' shares take in part of that weight.", "These states are calculated without spin–orbit coupling, which would split Cs 5p and Re 5d.", "The remaining notes are on the crystal's structure and ground state.", "The gap of a halide in r²SCAN is typically 25 to 35% too narrow, by our tests."], "caution": "The crystal's structure or ground state is in some doubt; see the notes after the results.", "structure": {"cell": {"a": 6.742, "b": 10.519, "c": 11.924, "beta": 90.5}, "sites": [["Cs", "4e", 0.1854, 0.1132, 0.1501], ["Re", "4e", 0.3169, 0.6898, 0.053], ["O", "4e", 0.2749, 0.5704, 0.145], ["O", "4e", 0.4659, 0.1497, 0.5079], ["Cl", "4e", 0.0013, 0.7108, 0.6184], ["Cl", "4e", 0.1201, 0.6049, 0.9122], ["Cl", "4e", 0.3153, 0.6145, 0.4347], ["Cl", "4e", 0.4676, 0.6802, 0.6864]], "relaxed_in": "r²SCAN", "starting_structure": "a measured one from the Crystallography Open Database"}, "values": {"filled_shells": {"Cs 5p": {"electrons_per_atom": 6.0, "centre_eV": -5.88, "lower_mark_eV": -6.0, "upper_mark_eV": -5.5}, "Re 5d": {"electrons_per_atom": 4.1, "centre_eV": -4.95, "lower_mark_eV": -5.5, "upper_mark_eV": -4.2}, "O 2p": {"electrons_per_atom": 4.4, "centre_eV": -3.58, "lower_mark_eV": -5.4, "upper_mark_eV": -1.3}, "Cl 3p": {"electrons_per_atom": 5.4, "centre_eV": -1.4, "lower_mark_eV": -3.9, "upper_mark_eV": -0.2}}, "shares_within_0.3_eV_of_the_valence_band_top_percent": {"Cl 3p": 96, "O 2p": 2, "the rest": 1}, "shares_within_0.3_eV_of_the_conduction_band_bottom_percent": {"Re 5d": 52, "O 2p": 27, "Cl 3p": 19, "the rest": 3}, "shares_of_the_highest_filled_state_percent": {"Cl 3p": 95, "O 2p": 2, "the rest": 2}, "shares_of_the_lowest_empty_state_percent": {"Re 5d": 52, "O 2p": 26, "Cl 3p": 19, "the rest": 3}}, "ground_state": {"method": "r²SCAN", "program": "our DFT code", "energy_above_hull_meV_per_atom": 0, "magnetic_order": "none"}, "notes_on_the_results": {"notes": ["The highest energy at which Cs 5p holds most of the states is −5.74 eV, and the next band begins 0.10 eV above that.", "The remaining notes are on the crystal's structure and ground state.", "Its volume ends 6% larger than in the measured structure from which it began, which is beyond the usual error."]}, "run_times": {"this_property": ["Our DFT code, r²SCAN single point with density of states (32 atoms, 36 k-points, 270-point k-mesh for the density of states): 2.3 min on 16 vCPUs (AMD EPYC)."]}}